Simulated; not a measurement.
{"formula": "C16H11N5O7", "space_group": "P-1", "property": "electric field gradients and quadrupole couplings", "method": {"name": "r²SCAN+rVV10", "program": "dft", "known_error": "In our tests on 74 crystals, 83 quadrupole couplings of various elements lay typically 10% from the measured ones, and within 25% four times in five, though small ones can be far off."}, "notes": ["The gradients are for atoms at rest. Vzz is the tensor's principal value of largest size. A coupling is the size of eQVzz/h, for the isotope's tabulated quadrupole moment Q (Stone, IAEA, INDC(NDS)-0833, 2021). A site's number counts its element's sites in the structure's order.", "Our tests had no ²H, and no ¹⁴N in a molecule. Where water or a CH₃, NH₃ or NH₄ group turns, a measured coupling is an average, and can be far smaller.", "The remaining notes are on the crystal's structure and ground state.", "In a crystal of molecules, the gap in r²SCAN+rVV10 was typically 35 to 45% narrower than by G₀W₀ in our tests."], "caution": "Some of these results are doubtful; see the notes after them.", "structure": {"cell": {"a": 7.314, "b": 9.204, "c": 12.293, "alpha": 71.44, "beta": 75.97, "gamma": 75.9}, "sites": [["C", "2i", 0.0202, 0.2967, 0.4055], ["C", "2i", 0.0481, 0.2475, 0.2997], ["C", "2i", 0.0697, 0.8679, 0.6844], ["C", "2i", 0.0981, 0.7579, 0.4924], ["C", "2i", 0.1936, 0.9205, 0.5827], ["C", "2i", 0.2091, 0.8647, 0.4878], ["C", "2i", 0.2255, 0.303, 0.8589], ["C", "2i", 0.2344, 0.3963, 0.9262], ["C", "2i", 0.2538, 0.6296, 0.0483], ["C", "2i", 0.2558, 0.7524, 0.0902], ["C", "2i", 0.3071, 0.3397, 0.7415], ["C", "2i", 0.325, 0.5245, 0.8711], ["C", "2i", 0.332, 0.6359, 0.9325], ["C", "2i", 0.3375, 0.8791, 0.0173], ["C", "2i", 0.399, 0.4679, 0.6955], ["C", "2i", 0.4222, 0.8778, 0.9046], ["H", "2i", 0.107, 0.7183, 0.4169], ["H", "2i", 0.154, 0.2035, 0.8976], ["H", "2i", 0.1733, 0.3684, 0.0184], ["H", "2i", 0.1915, 0.5304, 0.1054], ["H", "2i", 0.1923, 0.7501, 0.1796], ["H", "2i", 0.2761, 1.0064, 0.5765], ["H", "2i", 0.2984, 0.2714, 0.6864], ["H", "2i", 0.3338, 0.9776, 0.048], ["H", "2i", 0.4687, 0.4986, 0.6047], ["H", "2i", 0.4817, 0.7546, 0.7836], ["H", "2i", 0.4936, 0.9682, 0.8414], ["O", "2i", 0.0175, 0.1261, 0.1238], ["O", "2i", 0.1059, 0.0655, 0.7494], ["O", "2i", 0.1425, 0.5211, 0.3171], ["O", "2i", 0.168, 0.291, 0.2121], ["O", "2i", 0.1992, 0.3895, 0.49], ["O", "2i", 0.3226, 0.8878, 0.2936], ["O", "2i", 0.4242, 0.0229, 0.3755], ["N", "2i", 0.051, 0.9398, 0.7759], ["N", "2i", 0.1289, 0.4098, 0.4037], ["N", "2i", 0.3266, 0.9279, 0.3799], ["N", "2i", 0.4073, 0.5593, 0.7581], ["N", "2i", 0.4173, 0.7579, 0.8668]], "relaxed_in": "r²SCAN+rVV10", "starting_structure": "a measured one from the Crystallography Open Database"}, "values": {"sites": {"C1": {"Vzz_1e21_V_per_m2": 2.72, "asymmetry": 0.68}, "C2": {"Vzz_1e21_V_per_m2": 3.09, "asymmetry": 0.02}, "C3": {"Vzz_1e21_V_per_m2": 2.69, "asymmetry": 0.54}, "C4": {"Vzz_1e21_V_per_m2": 3.89, "asymmetry": 0.26}, "C5": {"Vzz_1e21_V_per_m2": 4.07, "asymmetry": 0.27}, "C6": {"Vzz_1e21_V_per_m2": 2.73, "asymmetry": 0.52}, "C7": {"Vzz_1e21_V_per_m2": 3.87, "asymmetry": 0.03}, "C8": {"Vzz_1e21_V_per_m2": 3.35, "asymmetry": 0.2}, "C9": {"Vzz_1e21_V_per_m2": 3.21, "asymmetry": 0.37}, "C10": {"Vzz_1e21_V_per_m2": 4.62, "asymmetry": 0.13}, "C11": {"Vzz_1e21_V_per_m2": 3.57, "asymmetry": 0.04}, "C12": {"Vzz_1e21_V_per_m2": 1.95, "asymmetry": 0.75}, "C13": {"Vzz_1e21_V_per_m2": -3.12, "asymmetry": 0.68}, "C14": {"Vzz_1e21_V_per_m2": 3.05, "asymmetry": 0.12}, "C15": {"Vzz_1e21_V_per_m2": 3.14, "asymmetry": 0.61}, "C16": {"Vzz_1e21_V_per_m2": -3.73, "asymmetry": 0.74}, "H1": {"Vzz_1e21_V_per_m2": 2.74, "asymmetry": 0.04, "isotope": "2H", "quadrupole_coupling_size_MHz": 0.19, "highest_NQR_line_MHz": 0.144}, "H2": {"Vzz_1e21_V_per_m2": 2.81, "asymmetry": 0.02, "isotope": "2H", "quadrupole_coupling_size_MHz": 0.194, "highest_NQR_line_MHz": 0.147}, "H3": {"Vzz_1e21_V_per_m2": 2.69, "asymmetry": 0.06, "isotope": "2H", "quadrupole_coupling_size_MHz": 0.186, "highest_NQR_line_MHz": 0.142}, "H4": {"Vzz_1e21_V_per_m2": 2.68, "asymmetry": 0.06, "isotope": "2H", "quadrupole_coupling_size_MHz": 0.186, "highest_NQR_line_MHz": 0.142}, "H5": {"Vzz_1e21_V_per_m2": 2.81, "asymmetry": 0.04, "isotope": "2H", "quadrupole_coupling_size_MHz": 0.194, "highest_NQR_line_MHz": 0.147}, "H6": {"Vzz_1e21_V_per_m2": 2.78, "asymmetry": 0.03, "isotope": "2H", "quadrupole_coupling_size_MHz": 0.192, "highest_NQR_line_MHz": 0.145}, "H7": {"Vzz_1e21_V_per_m2": 2.86, "asymmetry": 0.05, "isotope": "2H", "quadrupole_coupling_size_MHz": 0.197, "highest_NQR_line_MHz": 0.15}, "H8": {"Vzz_1e21_V_per_m2": 2.9, "asymmetry": 0.06, "isotope": "2H", "quadrupole_coupling_size_MHz": 0.201, "highest_NQR_line_MHz": 0.153}, "H9": {"Vzz_1e21_V_per_m2": 2.81, "asymmetry": 0.07, "isotope": "2H", "quadrupole_coupling_size_MHz": 0.194, "highest_NQR_line_MHz": 0.149}, "H10": {"Vzz_1e21_V_per_m2": 3.08, "asymmetry": 0.1, "isotope": "2H", "quadrupole_coupling_size_MHz": 0.213, "highest_NQR_line_MHz": 0.165}, "H11": {"Vzz_1e21_V_per_m2": 2.63, "asymmetry": 0.08, "isotope": "2H", "quadrupole_coupling_size_MHz": 0.181, "highest_NQR_line_MHz": 0.14}, "O1": {"Vzz_1e21_V_per_m2": -22.9, "asymmetry": 0.65, "isotope": "17O", "quadrupole_coupling_size_MHz": 14.2, "highest_NQR_line_MHz": 3.97}, "O2": {"Vzz_1e21_V_per_m2": -21.5, "asymmetry": 0.78, "isotope": "17O", "quadrupole_coupling_size_MHz": 13.3, "highest_NQR_line_MHz": 3.65}, "O3": {"Vzz_1e21_V_per_m2": -22.4, "asymmetry": 0.61, "isotope": "17O", "quadrupole_coupling_size_MHz": 13.9, "highest_NQR_line_MHz": 3.91}, "O4": {"Vzz_1e21_V_per_m2": -16.5, "asymmetry": 0.18, "isotope": "17O", "quadrupole_coupling_size_MHz": 10.2, "highest_NQR_line_MHz": 3.05}, "O5": {"Vzz_1e21_V_per_m2": -22.0, "asymmetry": 0.69, "isotope": "17O", "quadrupole_coupling_size_MHz": 13.6, "highest_NQR_line_MHz": 3.8}, "O6": {"Vzz_1e21_V_per_m2": -21.2, "asymmetry": 0.82, "isotope": "17O", "quadrupole_coupling_size_MHz": 13.2, "highest_NQR_line_MHz": 3.58}, "O7": {"Vzz_1e21_V_per_m2": -21.4, "asymmetry": 0.83, "isotope": "17O", "quadrupole_coupling_size_MHz": 13.2, "highest_NQR_line_MHz": 3.6}, "N1": {"Vzz_1e21_V_per_m2": -1.99, "asymmetry": 0.39, "Vzz_axis": "at 60° to its shortest bond (to O)", "isotope": "14N", "quadrupole_coupling_size_MHz": 0.986, "highest_NQR_line_MHz": 0.836}, "N2": {"Vzz_1e21_V_per_m2": -2.18, "asymmetry": 0.32, "Vzz_axis": "at 61° to its shortest bond (to O)", "isotope": "14N", "quadrupole_coupling_size_MHz": 1.08, "highest_NQR_line_MHz": 0.896}, "N3": {"Vzz_1e21_V_per_m2": -2.17, "asymmetry": 0.5, "Vzz_axis": "at 61° to its shortest bond (to O)", "isotope": "14N", "quadrupole_coupling_size_MHz": 1.07, "highest_NQR_line_MHz": 0.941}, "N4": {"Vzz_1e21_V_per_m2": -9.51, "asymmetry": 0.27, "Vzz_axis": "at 57° to its shortest bond (to C)", "isotope": "14N", "quadrupole_coupling_size_MHz": 4.7, "highest_NQR_line_MHz": 3.84}, "N5": {"Vzz_1e21_V_per_m2": 2.13, "asymmetry": 0.72, "Vzz_axis": "at 90° to the line to its nearest atom, an H", "isotope": "14N", "quadrupole_coupling_size_MHz": 1.05, "highest_NQR_line_MHz": 0.979}}}, "ground_state": {"method": "r²SCAN+rVV10", "program": "dft", "energy_above_hull_meV_per_atom": 471, "magnetic_order": "none"}, "notes_on_the_results": {"notes": ["By Löwdin's projections, N2's p orbital along the axis of Vzz holds 1.13 electrons, and the two across it 1.06 each on average; N3's p orbital along the axis of Vzz holds 1.13 electrons, and the two across it 1.07 each on average; N4's p orbital along the axis of Vzz holds 1.62 electrons, and the two across it 1.15 each on average. These counts move charge from anions to cations, so they compare only between sites with like neighbours, and to about 0.03 electron. In our tests such counts followed large changes of a gradient, but not always those of about 10%.", "Where the asymmetry is near 1, Vzz's sign and axis say little."]}, "run_times": {"this_property": ["r²SCAN+rVV10 single point with electric field gradients (78 atoms, 60 k-points): 69 s on 16 vCPUs (Intel Xeon).", "r²SCAN+rVV10 single point (78 atoms, 60 k-points): 84 s on 16 vCPUs (Intel Xeon).", "Together these used 41 vCPU-minutes."]}}